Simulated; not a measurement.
{"formula": "Mg30FeSnO32", "space_group": "P4/mmm", "property": "band gap", "method": {"name": "HSE06, without phonons or spin–orbit coupling, but for the values that name the coupling", "program": "dft", "known_error": "In our tests on 44 magnetic insulators of 3d metals, HSE06 missed the measured gap, mostly an edge of absorption, by 0.7 eV on average, and was usually too wide."}, "notes": ["Excitations within a partly filled d shell can absorb light far below this gap.", "That is with the moments along c, and is only an estimate, since a magnet's band edges may be other states in the two methods.", "The remaining notes are on the crystal's structure and ground state.", "r²SCAN+U can choose the wrong magnetic order, or give one to a crystal that really has none."], "caution": "The crystal's structure or ground state is in some doubt; see the notes after the results.", "values": {"band_gap_eV": 2.89, "gap_type": null, "least_direct_gap_eV": null, "band_gap_with_spin_orbit_eV": 2.88, "sizes_of_the_largest_moments_within_atomic_spheres_μB": {"Fe": 3.31}}, "structure": {"cell": {"a": 8.515, "c": 8.487}, "sites": [["Mg", "1a", 0, 0, 0], ["Mg", "1b", 0, 0, 0.5], ["Mg", "2e", 0, 0.5, 0.5], ["Mg", "2f", 0, 0.5, 0], ["Mg", "4j", 0.25, 0.25, 0], ["Mg", "4k", 0.2455, 0.2455, 0.5], ["Mg", "8s", 0.2492, 0, 0.2492], ["Mg", "8t", 0.2438, 0.5, 0.2457], ["Fe", "1c", 0.5, 0.5, 0], ["Sn", "1d", 0.5, 0.5, 0.5], ["O", "2g", 0, 0, 0.2495], ["O", "2h", 0.5, 0.5, 0.2304], ["O", "4i", 0, 0.5, 0.2479], ["O", "4l", 0.2482, 0, 0], ["O", "4m", 0.2465, 0, 0.5], ["O", "4n", 0.2396, 0.5, 0], ["O", "4o", 0.2297, 0.5, 0.5], ["O", "8r", 0.2506, 0.2506, 0.2503]], "relaxed_in": "r²SCAN+U (U = 2.5 eV on Fe)", "starting_structure": "a calculated one from the Materials Project"}, "ground_state": {"method": "r²SCAN+U", "program": "dft", "energy_above_hull_meV_per_atom": 65, "band_gap_eV": 2.28, "band_gap_with_spin_orbit_eV": 2.27, "magnetic_order": "antiferromagnetic"}, "notes_on_the_results": {"notes": ["Whether the gap is direct is left open, since the calculated cell, of 128 atoms, is nearly 64 copies of a smaller one, whose bands it folds together.", "The gap with spin–orbit coupling is HSE06's, less the 0.01 eV that the coupling takes from the gap in r²SCAN+U on this structure.", "The remaining notes are on the crystal's structure and ground state.", "The lowest calculated mixture of competing phases rests on the fitted energy of Fe, with which that metal's compounds are usually off by 0.1 eV for each of its atoms, and seldom by over 0.3. Alloys and other metal-rich compounds of Fe are left out in r²SCAN+U, and one of them might lower the mixture."]}, "run_times": {"this_property": ["HSE06 single point with band energies (128 atoms, 4 k-points, bands at 2 k-points, spin-polarised): 3.2 min on 32 vCPUs (Intel Xeon)."]}}